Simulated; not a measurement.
{"title": "A matched pair for the selective deposition of Ru: Ru(tmm)(CO)₃, with SiMe₃(NMe₂) as the inhibitor, on Ir(111) and on SiO₂", "precursor": "Ru(tmm)(CO)₃ [tricarbonyl(trimethylenemethane)ruthenium]", "inhibitor": "SiMe₃(NMe₂) [(dimethylamino)trimethylsilane]", "co-reactant": "H₂ [hydrogen]", "series": ["Selective deposition: Ru(tmm)(CO)₃ [tricarbonyl(trimethylenemethane)ruthenium], after SiMe₃(NMe₂) [(dimethylamino)trimethylsilane], on two surfaces. The first is each member in turn, and the second is amorphous SiO₂ with 4.1 OH per nm²"], "method": "Plane-wave PAW DFT, on periodic slabs. Learned potentials quenched any glass and proposed the poses and paths, and r²SCAN+rVV10 refined the lowest, so it gives the structures, bond lengths and charges. The other functionals' energies are single points on those structures, with hybrids only where the slab has a gap. A lower pose or path may exist, and only a few sorts of first reaction were searched. On a layer those were up to three sorts at what is left of the surface, and one attack on the inhibitor.", "known_errors": "Such calculations failed our test of whether they predict a measured selectivity. A kinetic rule, which we fixed beforehand, turned their energies into a call of growth on one surface, on the other, or with no selectivity. It was right for 22 of 50 published cases (44%), where always saying “no selectivity” is right for 25. Of the 25 selective cases it got 6 and had 3 backwards, and it called 9 of the other 25 selective. Where all the functionals agreed it was right for 19 of 38. On 24 further cases it got 11, as does that same guess. This tests the slabs, the energies and that rule together, and says nothing of any one energy's accuracy. The simpler comparisons of rates that are given here weren't tested themselves, and neither they nor the methods' agreement should be read as a forecast of whether or where a film grows. Each surface is one small, ideal patch, which is taken to stay as it is. A rate is that of the most reactive site that was found, however scarce, so a face with few such sites can seem as reactive as one with many. Steps, grain boundaries, dirt, later reactions, the precursor's decomposition in the gas and the growth of nuclei are left out, so a ratio of first steps' rates isn't a film's selectivity. This method's transition states missed our check against measurements: r²SCAN+rVV10 put 18 of 19, mostly of small molecules on silicon and metals, lower against the gas than experiments do, and was off by 0.38 eV on average (76% of their mean size, or 3.7 decades in a rate at 250 °C), and rev-vdW-DF2 by 0.30 eV (59%). A second check judged r²SCAN+rVV10's mean errors by pass marks that we fixed beforehand. Its measurements are mostly of small molecules, and its desorptions mostly of weakly bound ones, near 200 K. The 55 free-energy barriers to desorption from metals were 22% off, mostly too high, which passes, but is no better than guessing one value for all (rev-vdW-DF2 was 30% off, mostly too low, and misses). Without Au and Ag r²SCAN+rVV10's error is 32%, which would miss. The 31 on bare oxides and graphite were 18% off, which passes (rev-vdW-DF2 was 29% off, and misses). The 20 prefactors of desorption were 1.5 decades off, mostly too high, which only just passes, but is no better than guessing one value for all. The 16 free-energy barriers to a first reaction on metals were 26% off, mostly too low, which misses (rev-vdW-DF2 was 26% off, mostly too low, and misses). The 14 free-energy barriers to a layer's decomposition on metals were 51% off, mostly too high, which misses, and is no better than guessing one value for all (rev-vdW-DF2 was 50% off, and misses). The worst was four times too high, in a perfect layer that left its fragments no free site, and 3 more layers gave no value. The 10 chances that a precursor reacts at a collision were 4.2 decades off, too high in 8, which misses, and is no better than guessing one value for all (rev-vdW-DF2 was 4.0 decades off, too high in 8, and misses). About half of those references are our estimates from the dose that saturates a face, whereas the calculation is for its best site. The 12 chances that H₂ or CH₄ reacts at a collision with a metal were 1.6 decades off, too high in 12, which passes (rev-vdW-DF2 was 1.0 decades off, too high in 10, and passes). The 43 full layers' densities were 27% off, which misses. On metals the outcome was right for 42 of 43 molecules that react on heating, and 18 of 27 that leave whole, which misses. Another 5 of its slowest cases hadn't ended. No rate was checked for a precursor of Mo, Ru or Hf, on a native oxide, or for any precursor on a layer. The SiO₂ slab isn't in its lowest form. The values here count from the slab as it was prepared, unless they say otherwise.", "definitions": "Energies are electronic ones, in eV, with no zero-point term. A binding energy, a top and a reaction energy count from the surface and the molecule apart, and are negative where they lie lower. A reaction's top is its highest saddle, or what stands in for one, and its products may lie higher still. Its barrier is that top above the whole molecule's bound state, as it's given. No barrier was searched between that state and the gas or a path's start, so the desorption barrier is taken as the binding's size. A reaction's values are those of the site where its path was followed, and its product may lie lower at another. A table of the fastest reaction's rates takes each method's own fastest at each temperature. But on a layer each reaction's way in from the gas was followed too, and gives the top where it's the harder step. A layer's loss counts from the intact layer, with any co-reactant apart. It's that of one of the better-held molecules, so a weaker one may go sooner, and the last ones later. A method that has no value for it is given r²SCAN+rVV10's in the fates. Those and the uptakes are a freshly dosed layer's, before any co-reactant. A star marks what is bound to the surface, and ·H a molecule or ligand that has taken up a hydrogen.", "rates": {"about": "Rates are by transition-state theory, from each named method's energies on r²SCAN+rVV10's structures, with a value for each temperature. The spread is the range of the methods' logarithms. rev-vdW-DF2 and optB88-vdW are close kin, so their agreement shows little. Gases are ideal, with their translation, rigid rotation, symmetry number and spin. Calculated vibrations are r²SCAN+rVV10's harmonic ones, of the whole molecule and of the surface's light atoms that it engages. A small imaginary one counts as real, and any under 50 cm⁻¹ is raised to that. Estimated vibrations come from a rule of ours, which turns a gas's rigid motions into soft vibrations and is fitted to calculated ones, so their prefactors are only typical ones. On 919 calculated states, most of them outside that fit, it misses the free energy's thermal part by 12% on average (about 13-fold in a rate at 280 °C), and by far more with bulky ligands, so it's shifted to match a like calculated state where there is one. For a bulky precursor that is bonded or reacting on an insulator's layer, that shift instead comes from fits of ours to how tightly its structure is held, made on about 4,000 calculated states. With each face left out in turn, they miss those states' thermal part by 5% on average (about threefold in a rate at 250 °C). They're less sure in the most crowded states, and at a top that is no saddle. On a conductor's layer the same fits are used, and are less sure, since they were made on insulators. They're corrected there by half of their mean miss on the clean face, for that precursor or else for others. Every site is taken to cover 0.2 nm², to match the calculated one, to ignore its neighbours and to trap each molecule that strikes it while it's empty. Desorption follows from that by detailed balance. “At once” marks a constant over kT/h, about 10¹³ s⁻¹, where this theory fails and no spread is given. A reaction's rate is how fast an unreacted site is converted for good, if that were its only reaction. A product can fall back until its by-product leaves, or until a further step uses it up, which is assumed to take a second. Only the time that a site spends unreacted is counted, so a rate can exceed that step's. A reaction with no barrier, whose product lies below the bound molecule, is taken straight from the gas, with no wait as that molecule, so its rate is an upper limit. A layer's group that leaves as a molecule counts as lost only once it's in the gas. An H atom that splits off an arriving molecule on a metal is assumed not to return. The rate includes the wait for a molecule, so it can't exceed the collisions, and methods that all reach that limit may still differ on the barrier. Tunnelling, other conformers and a weakly bound molecule's free gliding are left out, so the spread isn't the whole error. These are single steps on an ideal face, and not rates of growth.", "celsius": [150, 250, 350], "pressures_Pa": {"precursor": 10, "inhibitor": 100, "co-reactant": 100}}, "surfaces": {"Ir(111)": {"is": "bare Ir(111)", "work_function_eV": {"r²SCAN+rVV10": 5.63}}, "SiO₂": {"is": "amorphous SiO₂ with 4.1 OH per nm²", "note": "This is one patch of 1.5 nm² of one glass, whose sites differ from each other and from other patches'. It has strained small rings, and hollows about 5 Å deep.", "its_form_here": "These are the values of another form of the surface, 0.02 eV below the prepared one in r²SCAN+rVV10, to which it relaxed once a molecule was taken off.", "slab's_band_edges_from_the_vacuum_eV": {"r²SCAN+rVV10": {"highest_filled": -7.92, "lowest_empty": -1.73}, "HSE06-D3(BJ)": {"highest_filled": -8.86, "lowest_empty": -1.55}}}}, "precursor_on_the_clean_surfaces": {"Ir(111)": {"doubts": ["Some of these results are doubtful; see the notes after them."], "whole_molecule": {"held_by": "4 bonds between its C and the face's Ir and 3 bonds between its Ru and the face's Ir", "shortest_distances_Å": {"its C to the face's Ir": 1.99, "its Ru to the face's Ir": 2.65}, "its_most_stretched_bond": "Ru–C, by 76%", "bader_charge_of_the_bound_molecule_e": -0.24, "binding_energy_eV": {"r²SCAN+rVV10": -3.61, "rev-vdW-DF2": -2.99, "optB88-vdW": -2.95, "spread": "0.66 eV (18%)"}, "vibrations": "calculated", "desorption": {"log10_prefactor_per_second_at_250_C": 18.7, "log10_rate_constant_per_second": {"r²SCAN+rVV10": [-23.9, -15.7, -10.2], "rev-vdW-DF2": [-16.5, -9.7, -5.2], "optB88-vdW": [-16.1, -9.4, -4.9], "spread": [7.8, 6.3, 5.3]}}}, "fastest_reaction_by_r²SCAN+rVV10_at_250_C": {"equation": "Ru(tmm)(CO)₃ → C₇H₅O₃Ru* + H*, by C–H scission", "doubts": ["Some of these results are doubtful; see the notes after them."], "sort": "scission of one of its C–H bonds", "lengths_at_its_top_Å": {"C–H, parting": 1.41}, "bader_charge_of_the_gas's_atoms_at_its_end_e": -0.51, "reaction_energy_eV": {"r²SCAN+rVV10": -3.47, "rev-vdW-DF2": -2.75, "optB88-vdW": -2.57, "spread": "0.90 eV (26%)"}, "vibrations": "calculated and estimated", "log10_prefactor_per_second_at_250_C": 13.0, "notes_on_the_results": {"doubts": ["By r²SCAN+rVV10 at 250 °C its H could return within a second, so its rate holds only if that H is carried off."]}}, "other_reactions": [{"equation": "Ru(tmm)(CO)₃ → Ru(tmm)(CO)₂* + CO*", "doubts": ["Some of these results are doubtful; see the notes after them."], "r²SCAN+rVV10": {"reaction_energy_eV": -4.26}, "notes_on_the_results": {"doubts": ["Its reaction energy is that of a lower form of the product, to which no way was calculated."]}}], "notes_on_the_results": {"doubts": ["The bound molecule has a bond far longer than in the gas (Ru–C, by 76%), so it's only loosely called whole. Its binding, and the barriers that count from it, are those of a molecule that has already opened or partly come apart."]}}, "SiO₂": {"cell": "1.45 nm², 101 atoms before the gas, 1×1 k-points and 540 eV", "whole_molecule": {"held_by": "1 hydrogen bond between its O and the face's H", "shortest_distances_Å": {"its O to the face's H": 2.04}, "bader_charge_of_the_bound_molecule_e": 0.04, "binding_energy_eV": {"r²SCAN+rVV10": -0.86, "rev-vdW-DF2": -0.73, "optB88-vdW": -1.06, "HSE06-D3(BJ)": -0.93}, "vibrations": "calculated", "desorption": {"log10_prefactor_per_second_at_250_C": 17.6, "log10_rate_constant_per_second": {"r²SCAN+rVV10": [8.8, 10.5, 11.6], "rev-vdW-DF2": [10.3, 11.7, 12.7], "optB88-vdW": [6.3, 8.5, 9.9], "HSE06-D3(BJ)": [7.9, 9.8, 11.0], "ωB97M-V": [8.4, 10.2, 11.4], "spread": [4.0, 3.2, 2.8]}}}, "fastest_reaction_by_r²SCAN+rVV10_at_250_C": {"equation": "O–H* + Ru(tmm)(CO)₃ → O–Ru(CO)₃(tmm·H)*", "doubts": ["Some of these results are doubtful; see the notes after them."], "sort": "addition of the face's O–H to its tmm ligand and its Ru", "lengths_at_its_top_Å": {"O–H, parting": 1.51, "H–C, forming": 1.3, "Ru–O, forming": 3.41}, "bader_charge_of_the_gas's_atoms_at_its_end_e": 0.73, "reaction_energy_eV": {"r²SCAN+rVV10": -1.23, "rev-vdW-DF2": -1.05, "optB88-vdW": -1.39, "HSE06-D3(BJ)": -1.19, "ωB97M-V": -1.33, "spread": "0.34 eV (28%)"}, "vibrations": "calculated", "log10_prefactor_per_second_at_250_C": 12.0, "notes_on_the_results": {"doubts": ["By r²SCAN+rVV10 at 250 °C its product mostly falls back, so its rate rests on the assumed further step, and would be higher if that is quicker.", "Its reaction energy is that of a lower form of the product, to which no way was calculated."]}}, "other_reactions": [{"equation": "Ru(tmm)(CO)₃ → Ru(tmm)(CO)₂* + CO", "doubts": ["Some of these results are doubtful; see the notes after them."], "r²SCAN+rVV10": {"reaction_energy_with_the_by_product_in_the_gas_eV": 0.93}, "notes_on_the_results": {"doubts": ["Its saddle is very loose, or another motion's."]}}]}}, "inhibitor_on_the_clean_surfaces": {"Ir(111)": {"whole_molecule": {"held_by": "1 bond between its N and the face's Ir", "shortest_distances_Å": {"its N to the face's Ir": 2.31}, "its_most_stretched_bond": "Si–N, by 6%", "bader_charge_of_the_bound_molecule_e": 0.18, "binding_energy_eV": {"r²SCAN+rVV10": -1.42, "rev-vdW-DF2": -1.08, "optB88-vdW": -1.17, "spread": "0.34 eV (24%)"}, "vibrations": "calculated", "desorption": {"log10_prefactor_per_second_at_250_C": 18.8, "log10_rate_constant_per_second": {"r²SCAN+rVV10": [2.7, 5.8, 7.9], "rev-vdW-DF2": [6.7, 9.0], "optB88-vdW": [5.7, 8.2, 9.9]}}}, "fastest_reaction_by_r²SCAN+rVV10_at_250_C": {"equation": "SiMe₃(NMe₂) → C₅H₁₄NSi* + H*, by C–H scission", "doubts": ["Some of these results are doubtful; see the notes after them."], "sort": "scission of one of its C–H bonds", "lengths_at_its_top_Å": {"C–H, parting": 1.39}, "bader_charge_of_the_gas's_atoms_at_its_end_e": -0.09, "reaction_energy_eV": {"r²SCAN+rVV10": -1.91, "rev-vdW-DF2": -1.47, "optB88-vdW": -1.49, "spread": "0.44 eV (23%)"}, "vibrations": "calculated", "log10_prefactor_per_second_at_250_C": 11.6, "notes_on_the_results": {"doubts": ["By r²SCAN+rVV10 at 250 °C its H could return within a second, so its rate holds only if that H is carried off.", "Its reaction energy is that of a lower form of the product, to which no way was calculated."]}}, "other_reactions": [{"equation": "SiMe₃(NMe₂) → SiMe₃* + NMe₂*", "doubts": ["Some of these results are doubtful; see the notes after them."], "r²SCAN+rVV10": {"reaction_energy_eV": -1.8}, "notes_on_the_results": {"doubts": ["Its reaction energy is that of a lower form of the product, to which no way was calculated."]}}]}, "SiO₂": {"cell": "1.45 nm², 101 atoms before the gas, 1×1 k-points and 540 eV", "whole_molecule": {"held_by": "1 hydrogen bond between its N and the face's H", "shortest_distances_Å": {"its N to the face's H": 1.61}, "its_most_stretched_bond": "Si–N, by 3%", "bader_charge_of_the_bound_molecule_e": 0.12, "binding_energy_eV": {"r²SCAN+rVV10": -1.08, "rev-vdW-DF2": -1.06, "optB88-vdW": -1.3, "HSE06-D3(BJ)": -1.18, "ωB97M-V": -1.06, "spread": "0.24 eV (22%)"}, "vibrations": "calculated", "desorption": {"log10_prefactor_per_second_at_250_C": 18.4, "log10_rate_constant_per_second": {"r²SCAN+rVV10": [6.5, 8.8, 10.3], "rev-vdW-DF2": [6.8, 9.0, 10.5], "optB88-vdW": [4.0, 6.7, 8.6], "HSE06-D3(BJ)": [5.4, 7.9, 9.6], "ωB97M-V": [6.9, 9.1]}}}, "fastest_reaction_by_r²SCAN+rVV10_at_250_C": {"equation": "O–H* + SiMe₃(NMe₂) → O–SiMe₃* + HNMe₂", "doubts": ["Some of these results are doubtful; see the notes after them."], "sort": "exchange of its NMe₂ with the face's O–H", "lengths_at_its_top_Å": {"O–H, parting": 2.16, "H–N, forming": 1.02, "Si–O, forming": 1.93}, "reaction_energy_with_the_by_product_in_the_gas_eV": {"r²SCAN+rVV10": -0.99, "rev-vdW-DF2": -0.92, "optB88-vdW": -1.02, "HSE06-D3(BJ)": -1.01, "ωB97M-V": -1.0, "spread": "0.10 eV (10%)"}, "desorption_barrier_of_the_by_product_eV": {"r²SCAN+rVV10": 0.51, "rev-vdW-DF2": 0.47, "optB88-vdW": 0.66, "HSE06-D3(BJ)": 0.54, "ωB97M-V": 0.54, "spread": "0.19 eV (37%)"}, "vibrations": "calculated", "log10_prefactor_per_second_at_250_C": 12.1, "notes_on_the_results": {"doubts": ["An approximate top stands in for its transition state, so its rate is rough.", "Its top is a saddle that a separate search of ours found, and wasn't converged again here."]}}}}, "inhibitor_layers": {"Ir(111)": {"form": "a layer of SiC₅H₁₄N from SiMe₃(NMe₂), held by C–Ir and N–Ir bonds (SiMe₃(NMe₂) → SiC₅H₁₄N* + ½ H₂)", "molecules_in_the_cell": 3, "molecules_per_nm2": 1.9, "height_Å": 5.5, "bonds_to_the_face": {"C–Ir": {"for_each_molecule": 1.0, "mean_Å": 2.11}, "N–Ir": {"for_each_molecule": 1.0, "mean_Å": 2.27}}, "share_of_the_face_hidden_from_above": 0.81, "widest_opening_from_above_Å": 1.9, "widest_opening_with_one_missing_Å": 7.8, "energy_of_adding_the_first_eV": {"r²SCAN+rVV10": -1.4, "rev-vdW-DF2": -1.06, "optB88-vdW": -1.09, "spread": "0.34 eV (24%)"}, "loss_by_heat": {"equation": "SiC₅H₁₄N* → SiC₄H₁₂N* + CH* + H*", "doubts": ["Only the scission of one of each molecule's Si–C bonds was searched. Its other bonds may part far sooner.", "Some of these results are doubtful; see the notes after them."], "reaction_energy_eV": {"r²SCAN+rVV10": -1.08, "rev-vdW-DF2": -0.91, "optB88-vdW": -0.75, "spread": "0.33 eV (31%)"}, "vibrations": "calculated and estimated", "log10_rate_of_crossing_its_top_per_molecule_per_second": {"r²SCAN+rVV10": [8.3, 9.2, 9.8], "rev-vdW-DF2": [8.0, 9.0, 9.6], "optB88-vdW": [6.7, 7.9, 8.7], "spread": [1.6, 1.3, 1.1]}, "notes_on_the_results": {"doubts": ["Bonds other than its own changed too, and the energies include that.", "In SiC₅H₁₄N* → SiC₄H₁₂N* + CH* + H* nothing was followed to the gas. Its products lie where the path ended, which may be far above their lowest places. So the molecule may decompose nearly as fast as it crosses that top."]}}}, "SiO₂": {"form": "a layer of SiC₃H₉ from SiMe₃(NMe₂), held by Si–O bonds, in place of some of the face's H (SiMe₃(NMe₂) + H* → SiC₃H₉* + C₂H₇N)", "molecules_in_the_cell": 4, "molecules_per_nm2": 2.8, "height_Å": 3.1, "bonds_to_the_face": {"Si–O": {"for_each_molecule": 1.0, "mean_Å": 1.67}}, "share_of_the_face_hidden_from_above": 0.79, "widest_opening_from_above_Å": 3.2, "widest_opening_with_one_missing_Å": 5.1, "face's_protons_left_in_the_cell": {"O–H": 2}, "energy_of_adding_the_first_eV": {"r²SCAN+rVV10": -1.06, "rev-vdW-DF2": -0.97, "optB88-vdW": -1.11, "HSE06-D3(BJ)": -1.12, "ωB97M-V": -1.06, "spread": "0.15 eV (14%)"}, "loss_by_heat": {"equation": "C₃H₉OSi* + H* → C₃H₁₀OSi", "doubts": ["Some of these results are doubtful; see the notes after them."], "reaction_energy_with_the_by_product_in_the_gas_eV": {"r²SCAN+rVV10": 2.16, "rev-vdW-DF2": 1.95, "optB88-vdW": 2.21, "HSE06-D3(BJ)": 2.31, "ωB97M-V": 2.17, "spread": "0.36 eV (17%)"}, "vibrations": "calculated and estimated", "log10_rate_per_molecule_per_second": {"r²SCAN+rVV10": [-5.6, -1.4, 1.1], "rev-vdW-DF2": [-3.7, -0.4, 1.9], "optB88-vdW": [-6.0, -1.5, 1.2], "HSE06-D3(BJ)": [-7.2, -2.5, 0.2], "ωB97M-V": [-5.7, -1.7, 0.8], "spread": [3.5, 2.1, 1.7]}, "notes_on_the_results": {"doubts": ["Its top has no imaginary vibration among the atoms that were moved, so it's very flat, or needs more of the face to move.", "A path with a saddle 0.28 eV lower was passed over, for its poorer product or its other stages.", "The step C₃H₉OSi* + H* → C₃H₁₀OSi uses up a cell's 2 remaining acidic H, so by itself it can take at most 2 of its 4 molecules, and only thins the layer.", "The layer is crowded, in that its weakest molecule gains 0.4 eV less than a lone one in r²SCAN+rVV10. Any one molecule's loss can relieve that, so a fast loss may only thin the layer."]}}, "loss_by_H₂": {"equation": "C₃H₉Si* + H₂ → C₃H₁₀Si + H*", "doubts": ["Some of these results are doubtful; see the notes after them."], "reaction_energy_with_the_by_product_in_the_gas_eV": {"rev-vdW-DF2": 1.13, "optB88-vdW": 1.4, "HSE06-D3(BJ)": 1.21, "ωB97M-V": 1.29}, "vibrations": "calculated", "log10_rate_per_molecule_per_second": {"rev-vdW-DF2": [-24.9, -19.4, -15.7], "optB88-vdW": [-25.6, -20.0, -16.1], "HSE06-D3(BJ)": [-25.7, -16.2], "ωB97M-V": [-27.4, -21.4, -17.4]}, "notes_on_the_results": {"doubts": ["The layer is crowded, in that its weakest molecule gains 0.4 eV less than a lone one in r²SCAN+rVV10. Any one molecule's loss can relieve that, so a fast loss may only thin the layer."]}}}}, "precursor_on_a_full_layer": {"Ir(111)": {"note": "These take the layer as given, though r²SCAN+rVV10 doesn't show it to stay at 150 or 250 or 350 °C.", "doubts": ["Some of these results are doubtful; see the notes after them."], "not_searched": ["No attack on the inhibitor was searched, since none of the usual sorts suits it and this precursor."], "whole_molecule": {"held_by": "no bond or hydrogen bond, going by distances", "shortest_distances_Å": {"its C to an inhibitor's H": 2.53}, "height_of_its_Ru_above_the_undisturbed_layer's_highest_heavy_atom_Å": 1.1, "bader_charge_of_the_bound_molecule_e": -0.02, "binding_energy_eV": {"r²SCAN+rVV10": -0.68, "rev-vdW-DF2": -0.53, "optB88-vdW": -0.77, "spread": "0.24 eV (35%)"}, "vibrations": "estimated", "desorption": {"log10_prefactor_per_second_at_250_C": 17.6, "log10_rate_constant_per_second": {"r²SCAN+rVV10": [10.8, 12.1, 12.9], "rev-vdW-DF2": [12.6, "at once", "at once"], "optB88-vdW": [9.7]}}}, "notes_on_the_results": {"doubts": ["The whole precursor also has a lower state between the inhibitors. The rates don't wait in it, and so may be too high where it's cool."]}}, "SiO₂": {"note": "These take the layer as given, though r²SCAN+rVV10 doesn't show it to stay at 350 °C.", "cell": "1.45 nm², with 149 atoms in the slab and its layer, 1×1 k-points and a cutoff of 540 eV", "not_searched": ["No attack on the inhibitor was searched, since none of the usual sorts suits it and this precursor."], "whole_molecule": {"held_by": "no bond or hydrogen bond, going by distances", "shortest_distances_Å": {"its O to the face's Si": 3.42}, "height_of_its_Ru_above_the_undisturbed_layer's_highest_heavy_atom_Å": 1.5, "bader_charge_of_the_bound_molecule_e": -0.02, "binding_energy_eV": {"r²SCAN+rVV10": -0.53, "rev-vdW-DF2": -0.45, "optB88-vdW": -0.72, "HSE06-D3(BJ)": -0.57, "ωB97M-V": -0.59, "spread": "0.27 eV (51%)"}, "vibrations": "estimated", "desorption": {"log10_rate_constant_per_second": {"r²SCAN+rVV10": [12.6, "at once", "at once"], "rev-vdW-DF2": ["at once", "at once", "at once"], "optB88-vdW": [10.3, 11.7, 12.6], "HSE06-D3(BJ)": [12.1, "at once", "at once"], "ωB97M-V": [11.8, 12.9, "at once"]}}}, "other_reactions": [{"equation": "O–H* + Ru(tmm)(CO)₃ → O–Ru(CO)₃(tmm·H)*", "doubts": ["Some of these results are doubtful; see the notes after them."], "r²SCAN+rVV10": {"reaction_energy_eV": 1.49}, "notes_on_the_results": {"doubts": ["At 250 °C its product mostly falls back.", "Its saddle wasn't followed down to the reactants and the products."]}}]}}, "precursor_on_a_layer_with_one_molecule_missing": {"Ir(111)": {"note": "These take the layer as given, though r²SCAN+rVV10 doesn't show it to stay at 150 or 250 or 350 °C.", "not_searched": ["No further reaction was searched, since in the learned potential the precursor reacts freely with the face itself."], "whole_molecule": {"held_by": "bonding of its C to the face's Ir", "shortest_distances_Å": {"its C to the face's Ir": 2.14}, "height_of_its_Ru_above_the_undisturbed_layer's_highest_heavy_atom_Å": -0.6, "bader_charge_of_the_bound_molecule_e": -0.43, "binding_energy_eV": {"r²SCAN+rVV10": -1.26, "rev-vdW-DF2": -0.9, "optB88-vdW": -1.01, "spread": "0.36 eV (29%)"}, "vibrations": "estimated", "desorption": {"log10_prefactor_per_second_at_250_C": 17.8, "log10_rate_constant_per_second": {"r²SCAN+rVV10": [3.7, 6.4, 8.2], "rev-vdW-DF2": [8.0, 9.9], "optB88-vdW": [6.7, 8.9, 10.3]}}}, "fastest_reaction_by_r²SCAN+rVV10_at_250_C": {"equation": "Ru(tmm)(CO)₃ → C₇H₅O₃Ru* + H*, by C–H scission, where the product has changes beyond this equation (1 CO parted from the Ru)", "doubts": ["Some of these results are doubtful; see the notes after them."], "sort": "scission of one of its C–H bonds", "lengths_at_its_top_Å": {"C–H, parting": 1.45}, "reaction_energy_eV": {"r²SCAN+rVV10": -4.26, "rev-vdW-DF2": -3.52, "optB88-vdW": -3.46, "spread": "0.80 eV (19%)"}, "vibrations": "estimated", "notes_on_the_results": {"doubts": ["Other bonds changed too, or an inhibitor was pushed up, and the energies include that."]}}, "other_reactions": [{"equation": "Ru(tmm)(CO)₃ → its products* (Ru–C parted)", "doubts": ["Some of these results are doubtful; see the notes after them."], "r²SCAN+rVV10": {"reaction_energy_eV": -3.93}, "notes_on_the_results": {"doubts": ["No barrier was found.", "That nothing hinders its way from the gas is the learned potential's finding alone."]}}]}, "SiO₂": {"note": "These take the layer as given, though r²SCAN+rVV10 doesn't show it to stay at 350 °C.", "cell": "1.45 nm², with 137 atoms in the slab and its layer, 1×1 k-points and a cutoff of 540 eV", "not_searched": ["No attack on the inhibitor was searched, since none of the usual sorts suits it and this precursor."], "whole_molecule": {"held_by": "no bond or hydrogen bond, going by distances", "shortest_distances_Å": {"its H to the face's Si": 3.04}, "height_of_its_Ru_above_the_undisturbed_layer's_highest_heavy_atom_Å": 0.5, "bader_charge_of_the_bound_molecule_e": -0.01, "binding_energy_eV": {"r²SCAN+rVV10": -0.66, "rev-vdW-DF2": -0.52, "optB88-vdW": -0.85, "HSE06-D3(BJ)": -0.64, "ωB97M-V": -0.72, "spread": "0.33 eV (50%)"}, "vibrations": "estimated", "desorption": {"log10_prefactor_per_second_at_250_C": 17.6, "log10_rate_constant_per_second": {"r²SCAN+rVV10": [11.0, 12.3, "at once"], "rev-vdW-DF2": [12.6, "at once", "at once"], "optB88-vdW": [8.8, 10.5, 11.6], "HSE06-D3(BJ)": [12.4, "at once"], "ωB97M-V": [10.4, 11.8, 12.7]}}}, "fastest_reaction_by_r²SCAN+rVV10_at_250_C": {"equation": "O–H* + Ru(tmm)(CO)₃ → O–Ru(CO)₃(tmm·H)*", "doubts": ["Some of these results are doubtful; see the notes after them."], "sort": "addition of the face's O–H to its tmm ligand and its Ru", "lengths_at_its_top_Å": {"O–H, parting": 1.6, "H–C, forming": 1.22, "Ru–O, forming": 3.1}, "reaction_energy_eV": {"rev-vdW-DF2": 0.03, "optB88-vdW": -0.38, "HSE06-D3(BJ)": -0.05, "ωB97M-V": -0.35}, "vibrations": "estimated", "log10_prefactor_per_second_at_250_C": 12.5, "notes_on_the_results": {"doubts": ["By r²SCAN+rVV10 at 250 °C its product mostly falls back, so its rate rests on the assumed further step, and would be higher if that is quicker."]}}, "other_reactions": [{"equation": "Ru(tmm)(CO)₃ → Ru(tmm)(CO)₂* + CO", "r²SCAN+rVV10": {"reaction_energy_with_the_by_product_in_the_gas_eV": 1.1}}]}}, "comparison": {"about": "These are calculated steps on ideal slabs, and no forecast of whether or where a film grows, even where the methods agree. A rule that we built on such steps called 22 of 50 published cases of selective deposition rightly (44%), where always saying “no selectivity” gets 25. What follows comes from the same states as the rates above. The precursor's uptake is how often an empty site gains it for at least a second. Where the bound molecule stays that long, every collision is assumed to count, less any that a calculated saddle before that state turns back. Otherwise it's the collisions times the chance of its likeliest reaction that leaves its central atom there. It has a range where a product can fall back or carry that atom off, or where the whole molecule, if it ignored its neighbours, would fill most sites but leaves within a second, as the further step that uses that state up takes a second or no time. Where r²SCAN+rVV10 has a by-product leave within that second, its calculated exit is the further step, and gives no range. By our own criterion the inhibitor stays where a lone molecule takes the layer's form within 100 s at 100 Pa, and then can't return to the gas within a second. A form that loses an H to a metal, or an acidic one to a bare metallic nitride's N or a metal's adsorbed O (whose hop to the metal is assumed), stays instead unless it's over 0.2 eV uphill in free energy, with that H adsorbed or gone as H₂ at 0.1 Pa, and always where we lack the H's energy. The layer is then taken to be complete, unless heat removes one of its molecules, or takes one over the top of a scission on a metal (other than a β hydrogen's), within a second, which may only thin it, and the precursor then has no rate. Nor has it where a form that wouldn't last crosses such a top, or loses one of two fragments other than H, sooner than it returns to the gas. Otherwise, where no form stays the surface is taken to be clean, though a few molecules may still break there, and where only another form does, whose layer wasn't calculated, the precursor has no rate. A layer is full by our own cut-off on what a further molecule gains, and a missing molecule's site is as it was before the inhibitor came. Further bonds, cross-links and reactions of a molecule's leftover ligands are left out, and only a few sorts of loss were searched. A form that has given off a by-product is assumed not to return, though on a hydroxylated oxide it might, by taking a neighbouring OH's proton.", "the_inhibitor's_fate": {"Ir(111)": {"note": "These leave out a possible way of decomposing, which wasn't searched.", "r²SCAN+rVV10": ["thins or decomposes", "thins or decomposes", "thins or decomposes"], "rev-vdW-DF2": ["thins or decomposes", "thins or decomposes", "thins or decomposes"], "optB88-vdW": ["thins or decomposes", "thins or decomposes", "thins or decomposes"]}, "SiO₂": {"r²SCAN+rVV10": ["stays", "stays", "is thinned by heat"], "rev-vdW-DF2": ["stays", "stays", "is thinned by heat"], "optB88-vdW": ["stays", "stays", "is thinned by heat"], "HSE06-D3(BJ)": ["stays", "stays", "is thinned by heat"], "ωB97M-V": ["stays", "stays", "is thinned by heat"]}}, "log10_of_the_precursor's_uptake_on_Ir(111)_over_that_on_SiO₂": {"without the inhibitor": {"r²SCAN+rVV10": [7.6, 8.0, "7.0 to 9.6"], "rev-vdW-DF2": [8.5, "7.9 to 9.6", "7.5 to 11.0"], "optB88-vdW": [4.5, "4.7 to 6.4", "4.8 to 8.3"], "spread": [4.0, 3.3, 2.7]}}, "at_250_C": {"the inhibitor": "By r²SCAN+rVV10, on Ir(111) the inhibitor thins or decomposes, and on SiO₂ it stays. On Ir(111) the layer's form lasts only if the H that it loses is carried off. On Ir(111) heat breaks up a better-held molecule of the layer in very roughly 10^-9 s (SiC₅H₁₄N* → SiC₄H₁₂N* + CH* + H*, -1.1 eV), though its fragments may rejoin. What that leaves can differ from the calculated gap. On SiO₂ the inhibitor's own barrier is rough, as its top is no saddle. On SiO₂ heat removes a better-held molecule of the layer in very roughly 10^1 s (C₃H₉OSi* + H* → C₃H₁₀OSi, +2.2 eV), but that uses up the acidic H, and so only thins it. What that leaves can differ from the calculated gap. On SiO₂ one more molecule would still lower the free energy, by about 0.5 eV. On SiO₂ our full layer is denser than most measured trimethylsilyl layers on silica, so a real one may block far less.", "without the inhibitor": "By r²SCAN+rVV10, on Ir(111) the precursor binds by 3.6 eV and stays, and is assumed to be taken up at every collision, which is an upper limit, as any barrier on its way in is left out. On Ir(111) its bound state already has a bond far longer than in the gas, and so is partly reacted. On SiO₂ the precursor is taken up by reacting (O–H* + Ru(tmm)(CO)₃ → O–Ru(CO)₃(tmm·H)*), at about 10^-4 s⁻¹. Its calculated uptake is at least tenfold faster on Ir(111) by all 3 methods."}}}